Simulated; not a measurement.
{"formula": "Zn", "space_group": "P6_3/mmc", "property": "the elastic constants, and the bulk, shear and Young's moduli", "method": {"name": "small strains, starting from the crystal as relaxed in PBE+D3", "program": "our DFT code", "run_in": "PBE+D3", "as_run": ["Our DFT code strained the relaxed crystal, in PBE+D3."], "by_quantity": ["bulk modulus: PBE+D3, Hill's mean"], "in_general": "The cell is strained slightly along each independent direction, its atoms are relaxed, and the elastic constants are read from the stresses, in the ground state's own method and magnetic order. The moduli are Hill's means for a dense polycrystal at 0 K. They say how a perfect crystal gives at first, and nothing of when it yields or breaks. Our DFT code, VASP or ABINIT gives the forces and stresses, and our own scripts fit the constants to them. Outside our DFT code they also relax the atoms, and they correct VASP's stress for its cutoff."}, "notes": ["Our DFT code strained the relaxed crystal, in PBE+D3."], "structure": {"cell": {"a": 2.625, "c": 4.759}, "sites": [["Zn", "2c", "1/3", "2/3", 0.25]], "relaxed_in": "PBE+D3", "starting_structure": "a measured one from the Crystallography Open Database"}, "values": {"bulk_modulus_in_GPa": 84, "shear_modulus_in_GPa": 46, "Young's_modulus_in_GPa": 116}, "notes_on_the_results": {"notes": ["Elastic constants in GPa (atoms relaxed under strains of about 2%, x along a and y in the plane of a and b): C₁₁ = 190, C₁₂ = 52.6, C₁₃ = 63.3, C₃₃ = 80.4, C₄₄ = 44.2.", "A polycrystal, by Hill's mean: bulk modulus 83.7 GPa, shear modulus 45.6 GPa, Young's modulus 116 GPa, Poisson's ratio 0.27."]}, "run_times": {"this_calculation": ["Our DFT code, PBE+D3 relaxation in a fixed cell for the elastic constants, 2 runs (2 atoms, 16,337 k-points, 1 step): 3 to 4 s each on 4 vCPUs (AMD EPYC).", "Our DFT code, PBE+D3 relaxation in a fixed cell for the elastic constants, 2 runs (2 atoms, 16,337 k-points): 5 s (1 step) and 15 s (3 steps) on 16 vCPUs (AMD EPYC).", "Together these used 5.8 vCPU-minutes."]}}